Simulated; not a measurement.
{"formula": "GeSb4S7", "space_group": "P2_1/m", "property": "Seebeck coefficient against doping and temperature", "of": {"carriers": "electrons"}, "method": {"name": "Boltzmann equation at a constant relaxation time, on HSE06's bands with spin–orbit coupling, as our own script fitted them to its levels and r²SCAN's", "program": "The DFT code and BoltzTraP2 26.3.1", "known_error": "In our only tests with gaps over 1 eV in r²SCAN, on three oxides and TiCoSb, whose gaps reach 2.2 eV, it fell short of all 14 measured coefficients, typically by a third. Our checks add no k-points between the lines that a note describes, so a value can occasionally be off by several times what they show, above all where many bands cross near an edge, as in a supercell."}, "notes": ["Each mass is that of one parabolic band with as many electrons and the same conductivity or Seebeck coefficient.", "While one sign of carrier conducts, the coefficient depends on how the relaxation time changes with energy, and not on its length. The second set of values has scattering in proportion to the density of states, which in doped crystals missed measurements by more, nearly always falling short, and sometimes had the wrong sign.", "The highest power factor is sought among the dopings of 10¹⁷ to 10²¹ per cm³ that give the coefficient the carriers' own sign, and leave the Fermi level within 0.5 eV of the gap.", "Doping only moves the Fermi level in the static crystal's bands, which is crude at 10²¹ per cm³. Phonon drag and polarons are left out, and whether the crystal can be so doped or so heated isn't calculated.", "The remaining notes are on the crystal's structure and ground state.", "The gap in r²SCAN+rVV10 is typically 20 to 30% too narrow, by our tests."], "caution": "Some of these results are doubtful; see the notes after them.", "values": {"net_doping_per_cm3": [1e+18, 1e+19, 1e+20, 1e+21], "seebeck_coefficient_microvolt_per_K": {"300 K": [-449, -258, -95, -30], "600 K": [-535, -338, -150, -51], "900 K": [-586, -388, -198, -70]}, "seebeck_coefficient_with_scattering_by_density_of_states_microvolt_per_K": {"300 K": [-378, -191, -70, 8], "600 K": [-484, -289, -116, 26], "900 K": [-535, -338, -149, 17]}, "seebeck_coefficient_by_axis_microvolt_per_K": {"best conducting": {"300 K": [-455, -264, -99, -24], "600 K": [-540, -343, -153, -40], "900 K": [-587, -389, -197, -58]}, "second": {"300 K": [-438, -248, -84, -55], "600 K": [-518, -321, -131, -95], "900 K": [-581, -384, -200, -119]}, "third": {"300 K": [-392, -196, -21, -62], "600 K": [-476, -280, -117, -111], "900 K": [-571, -376, -215, -138]}}, "conductivity_over_relaxation_time_1e18_per_ohm_m_s": {"300 K": [0.063, 0.61, 5.4, 31], "600 K": [0.053, 0.52, 4.7, 27], "900 K": [0.044, 0.44, 4.1, 24]}, "conductivity_over_relaxation_time_by_axis_1e18_per_ohm_m_s": {"best conducting": {"300 K": [0.15, 1.5, 14, 75], "600 K": [0.13, 1.3, 12, 66], "900 K": [0.11, 1.1, 11, 58]}, "second": {"300 K": [0.023, 0.22, 1.8, 13], "600 K": [0.018, 0.17, 1.5, 11], "900 K": [0.014, 0.14, 1.2, 9.4]}, "third": {"300 K": [0.014, 0.12, 0.48, 4.2], "600 K": [0.0069, 0.065, 0.41, 4.0], "900 K": [0.0048, 0.047, 0.38, 3.7]}}, "undoped_seebeck_coefficient_microvolt_per_K": {"900 K": -469}, "undoped_seebeck_coefficient_with_scattering_by_density_of_states_microvolt_per_K": {"900 K": -775}, "undoped_seebeck_coefficient_by_axis_microvolt_per_K": {"best conducting": {"900 K": -604}, "second": {"900 K": 81}, "third": {"900 K": null}}, "undoped_conductivity_over_relaxation_time_1e18_per_ohm_m_s": {"900 K": 0.00037}, "undoped_conductivity_over_relaxation_time_by_axis_1e18_per_ohm_m_s": {"best conducting": {"900 K": 0.00088}, "second": {"900 K": 0.00018}, "third": {"900 K": 5.2e-05}}, "undoped_carriers_of_each_sign_per_cm3": {"900 K": 6200000000000000.0}, "fermi_level_above_the_conduction_band_bottom_eV": {"300 K": [-0.07, 0.0, 0.1, 0.4], "600 K": [-0.2, -0.07, 0.07, 0.38], "900 K": [-0.35, -0.17, 0.03, 0.35]}, "conductivity_mass_in_electron_masses": {"300 K": [0.45, 0.46, 0.52, 0.92], "600 K": [0.53, 0.54, 0.6, 1.0], "900 K": [0.63, 0.64, 0.69, 1.2]}, "seebeck_mass_in_electron_masses": {"300 K": [0.71, 0.72, 0.73, 1.0], "600 K": [0.69, 0.69, 0.66, 0.86], "900 K": [0.68, 0.68, 0.68, 0.8]}, "highest_power_factor_over_relaxation_time_1e10_W_per_m_K2_s": {"300 K": 5.7, "600 K": 11, "900 K": 16}, "doping_at_that_power_factor_per_cm3": {"300 K": 5e+19, "600 K": 8e+19, "900 K": 2e+20}, "seebeck_coefficient_at_that_power_factor_microvolt_per_K": {"300 K": -143, "600 K": -171, "900 K": -166}, "gap_of_these_bands_eV": 1.58}, "structure": {"cell": {"a": 11.343, "b": 3.814, "c": 13.97, "beta": 104.97}, "sites": [["Ge", "2e", 0.1377, 0.25, 0.2924], ["Sb", "2e", 0.4245, 0.25, 0.8759], ["Sb", "2e", 0.555, 0.25, 0.613], ["Sb", "2e", 0.8378, 0.25, 0.0272], ["Sb", "2e", 0.8479, 0.25, 0.4515], ["S", "2e", 0.0099, 0.25, 0.6088], ["S", "2e", 0.026, 0.25, 0.8923], ["S", "2e", 0.261, 0.25, 0.4617], ["S", "2e", 0.3926, 0.25, 0.0434], ["S", "2e", 0.5409, 0.25, 0.3172], ["S", "2e", 0.7386, 0.25, 0.7524], ["S", "2e", 0.7467, 0.25, 0.1744]], "relaxed_in": "r²SCAN+rVV10", "starting_structure": "a guess, made by putting other elements into another crystal's structure, and relaxing or resizing it with learned potentials"}, "ground_state": {"method": "r²SCAN+rVV10", "program": "dft", "energy_above_hull_meV_per_atom": 25, "magnetic_order": "none"}, "notes_on_the_results": {"notes": ["The bands are r²SCAN's, corrected by a fit to HSE06's own levels at 36 k-points. Near the edges the fit misses a point that is left out of it by about 8 meV, on average.", "The bands have a gap of 1.58 eV, against a gap of 1.23 eV in r²SCAN with spin–orbit coupling.", "The sums count the calculated bands' states within 1.2 eV of the band edges, with BoltzTraP2's limit on the Fermi function's argument (fd._FD_XMAX) set to 60. For the second set, our script finds the mean squared velocity at each energy in bins of 0.005 meV, on up to eight randomly shifted k-meshes.", "BoltzTraP2 interpolated the bands from 554 k-points that symmetry leaves distinct, and misses further points near the edges by about 2 meV. The crystal's lattice planes lie up to 13.5 Å apart, so each k-point near a band edge was put on a line of 16 across the zone, at right angles to those planes. As a check, the sums were repeated with lines of half as many, and with a Fourier series that is smoother from one line to the next, each time with other random shifts. That changes the given tables of Seebeck coefficients and conductivities by 3% or less, with a coefficient's size taken as at least 86 μV/K and at most 500. Any that it changes by over 5%, or doesn't give, is null, as is an axis's coefficient wherever its conductivity is. So is any mass or power factor that rests on one, or itself changes by over 10%, or whose best doping isn't settled.", "The undoped values hang on the gap, and the coefficient above all on the assumption that electrons and holes have the same relaxation time. At 900 K they hold only for a perfect crystal, since a real one's defects can outnumber so few carriers. At 300 and 600 K so few carriers cross the gap that they aren't given.", "The values without an axis are for grains of all orientations side by side. In so low a symmetry the axes are the conductivity's principal ones, which are found anew at each doping and temperature. It can conduct under 5% as well along the third as it does at best, so the coefficient there is of little use.", "The remaining notes are on the crystal's structure and ground state.", "Learned potentials relaxed some other structures of this formula and put them higher, and DFT didn't calculate them, so one may still be lower."]}, "run_times": {"this_property": ["r²SCAN single point (24 atoms, 18 k-points): 16 s on 4 vCPUs (AMD EPYC).", "r²SCAN single point (24 atoms, 72 k-points): 10 s on 16 vCPUs (AMD EPYC).", "r²SCAN single point with band energies, 2 runs (24 atoms, 18 k-points): 15 s (bands at 51 k-points) and 15 s (bands at 26 k-points) on 16 vCPUs (AMD EPYC).", "r²SCAN+SOC single point with band energies, 6 runs (24 atoms, 18 k-points): from 12 s (bands at 6 k-points) to 2.5 min (bands at 37 k-points) on 16 vCPUs, summing to 5.0 min.", "Gaussian-process model of a hybrid's correction to the bands, 3 runs: 2 s each on 4 vCPUs (AMD EPYC), summing to 6 s.", "HSE06+SOC single point with band energies, 5 runs (24 atoms, 15 k-points, bands at 6 k-points, light settings): 10 to 17 min each on 8 vCPUs (Intel Xeon), summing to 67 min.", "r²SCAN+SOC single point with band energies, 7 runs (24 atoms, 18 k-points): from 58 s to 5.9 min (both of those: bands at 60 k-points) on 16 vCPUs (Intel Xeon), summing to 14 min.", "BoltzTraP2, band interpolation and Boltzmann transport, 3 runs (24 atoms, 18 bands): from 14 s (282 irreducible k-points) to 18 s (554 irreducible k-points) on 4 vCPUs (AMD EPYC), summing to 49 s.", "Together these used 14 vCPU-hours."]}}